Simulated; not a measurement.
{"formula": "CrSnAsO6", "space_group": "P4_2nm", "property": "effective masses", "method": {"name": "r²SCAN+U without spin–orbit coupling or phonons, as the bare bands' conductivity masses, averaged over each edge's carriers at 300 K", "program": "The DFT code and BoltzTraP2 26.3.1"}, "notes": ["A carrier's mass is the harmonic mean over directions.", "The distance to the next band is the least at one k-point, among the states within 0.1 eV of the edge.", "The masses are averaged over magnetic domains.", "The moments are held in their order, which a real crystal may have lost at 300 K. Another order, even of nearly the same energy, can halve or double a heavy mass.", "These masses can depend strongly on the U, and with the same U two codes differed by a quarter in one of our tests. Real carriers in such a crystal may hop as small polarons, which are left out.", "The remaining notes are on the crystal's structure and ground state.", "In our tests on oxides, the gap in r²SCAN with a U missed measured ones by 0.5 eV on average, and was about as often too wide as too narrow.", "r²SCAN+U can choose the wrong magnetic order, or give one to a crystal that really has none."], "caution": "Some of these results are doubtful; see the notes after them.", "values": {"electron_mass_mₑ": 0.38, "electron_masses_by_direction_mₑ": {"in the ab plane": 0.38, "along c": 0.37}, "electron_density_of_states_mass_mₑ": 0.37, "effective_density_of_conduction_states_at_300_K_per_cm3": 5.6e+18, "distance_to_the_next_conduction_band_of_its_spin_eV": 0.81, "hole_mass_mₑ": 12, "hole_masses_by_direction_mₑ": {"in the ab plane": 12, "along c": 12}, "hole_density_of_states_mass_mₑ": 10, "effective_density_of_valence_states_at_300_K_per_cm3": 8.4e+20, "distance_to_the_next_valence_band_of_its_spin_eV": 0.0}, "structure": {"cell": {"a": 4.548, "c": 8.997}, "sites": [["Cr", "2a", 0, 0, 0], ["Sn", "2a", 0, 0, 0.3315], ["As", "2a", 0, 0, 0.6657], ["O", "4c", 0.1824, 0.1824, 0.8229], ["O", "4c", 0.1912, 0.1912, 0.5134], ["O", "4c", 0.2111, 0.2111, 0.1623]], "relaxed_in": "r²SCAN+U (U = 1 eV on Cr)", "starting_structure": "a calculated one from the Alexandria database"}, "ground_state": {"method": "r²SCAN+U", "program": "dft", "energy_above_hull_meV_per_atom": 28, "magnetic_order": "antiferromagnetic"}, "notes_on_the_results": {"notes": ["The magnetic cell is twice as large as the crystal's primitive cell. That folds the bands, so the next band can be the same one, brought from another wavevector."], "on_the_method": {"known_error": "We have no test on magnets or on bands as narrow as its holes', whose masses depend strongly on the functional and the U, and whose real carriers often hop as small polarons."}}, "run_times": {"this_property": ["r²SCAN+U single point with band energies, 6 runs (36 atoms, 96 k-points, spin-polarised): from 74 s (bands at 53 k-points) to 4.3 min (bands at 320 k-points) on 16 vCPUs, summing to 18 min.", "BoltzTraP2, band interpolation and Boltzmann transport (36 atoms, 14 bands, 473 irreducible k-points): 24 s on 4 vCPUs (AMD EPYC).", "Together these used 4.8 vCPU-hours."]}}